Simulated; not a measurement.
{"subject": "A step of wet etching: the Si–N bond of Si(NH₂)₂(OH)–NHSiH₃, attacked in water by water, with 1 further water molecule", "context": "The cluster is a free molecule that stands for one site of silicon nitride, with no lattice to hold it. The etchant is met in rinses and every aqueous bath. Clusters and etchants are crossed systematically, so this needn't be a workable etch, and one step's rate isn't a film's etch rate.", "cluster_smiles": "N[Si:1](N)(O)[NH:2][SiH3]", "etchant_smiles": "[OH2:3]", "numbered_atoms": "1 is the centre, 2 leaves it, and 3 or an atom like it attacks. Protons on N, O, S and halogens are free to move, so the names are of the starting forms.", "total_charge": 0, "method": {"search": "A learned potential (OrbMol-v2), with a correction for the solvent that we fitted to DFT, searched at random for the complexes, intermediates and saddles, with protons passing directly or by way of the other molecules. It kept only paths on which the named etchant breaks the named bond, though a water may bind the centre too, and which leave the cluster's other bonds whole. So an attack by another of the molecules, on another bond or on a capping group may be faster. Most of that search ran on a quicker network that we taught to copy the potential, which then refined the lowest. All structures are closed shells, so no path by way of radicals, or of the solid's own electrons and holes, was searched.", "structures_and_vibrations": "B3LYP-D4 in PySCF, in a C-PCM continuum of water with SMD's radii (but at least 2 Å for metals), then converged the lowest candidates, followed each saddle downhill to both its ends by relaxations in short steps, and gave the vibrations, by differences of its forces. Its basis is def2-SVP on H to F, and def2-TZVP on heavier atoms without the main groups' f functions, with diffuse functions on N, chalcogens and halogens. Every structure, vibration and energy here is from DFT or beyond. ", "energies": "Final energies are single points by PySCF, in the def2-TZVPD basis with density fitting, in SMD's continuum of water at 25 °C, with SMD18's radii for Br and I and at least 2 Å for each metal. Elements past Kr have def2's scalar-relativistic core potentials, and there is no other relativity, no spin–orbit coupling and no counterpoise correction. The second continuum is C-PCM, with 1.2 times the van der Waals radii (1.32 Å for H, and at least 2.4 Å for metals) and no surface tensions. The values in a vacuum are on the same structures. There most ions with two or more negative charges don't bind their last electrons, which only the basis holds in. CCSD(T) is a composite estimate of its basis limit in a vacuum, with ωB97M-V's solvation energy added: Hartree–Fock in quadruple zeta, MP2's correlation extrapolated from triple and quadruple zeta (both by PySCF), and Psi4's DLPNO-CCSD(T) less its local MP2 in triple zeta, with its normal cut-offs, but for a tight one on pairs and looser ones on triples. The bases are jun-cc-pV(n+d)Z for H, B to F and Al to Cl, cc-pwCVnZ for the d block, and aug-cc-pwCVnZ less its highest diffuse shell for the heavier p block, with core potentials from Cu on. The d block's outer cores and the heavier p block's d shells are correlated, and other cores are frozen. On 14 small reactions of ours, the local approximation was 0.014 eV (0.6% of their mean size) from canonical CCSD(T) on average, and at most 0.04 eV (3%), and bound every complex a little too weakly.", "charges_and_bond_orders": "Charges, Wiberg's bond orders (both in intrinsic atomic orbitals) and frontier levels are ωB97M-V's in SMD. Atoms are numbered by their lines in that point's own structure, and angles are in degrees.", "free_energies": "A free energy adds to each method's energy the zero-point and thermal terms of a rigid rotor and harmonic oscillator, with Grimme's free-rotor entropy for soft modes, at 1 mol/L. Each state is the lowest arrangement that was found for it, with no symmetry number or entropy of conformers, so values are for one bond. Changes of conformer and of hydrogen bonds, the moves of protons away from an intermediate's centre or within the reactants' and products' complexes, and a metal's uptake of water are all taken to be fast.", "barriers_and_rates": "The barrier is the largest rise in free energy along the path, from the separate reactants, their complex, or any intermediate that is reached before that rise's top. B3LYP-D4, with estimated thermal terms, judges which minima off the path are so reached. But where such a minimum seemed deep enough to raise the barrier, and its way in lay within about 30 kJ/mol of that top, ωB97M-V at 25 °C settles it for all methods. Every method's barrier is along the path that is lowest by ωB97M-V, which needn't be its own lowest. Rates are Eyring's, with no tunnelling or recrossing. The continuum is that of pure water at 25 °C at every temperature, which is a rough stand-in for a hot or concentrated bath, and its own entropy is counted in the energy. Bringing molecules together costs a gas's entropy here, so a barrier from the separate reactants probably grows too fast with temperature, by roughly 15 kJ/mol in 100 K, and these rates give no reliable activation energy."}, "known_errors": "These calculations missed their check against measurements, in every method. On 31 measured rates of molecules in water, ωB97M-V's barriers are 13 kJ/mol (17%) off on average, which is over a hundredfold in rate. It orders 49 of 53 clearly different pairs of molecules' rates rightly, but its differences are about as far off as the measured ones are large. Against 19 etch rates of Si, Ge and their compounds, each taken as one site's barrier, it's 27 kJ/mol (30%) off, and orders only 16 of 21 clear pairs rightly, so it doesn't predict selectivities. Its 22 activation energies are 30 kJ/mol (51%) too low on average. No molecule tested an oxidation, fluoride's attack on Si, or any bond of Si or Ge but Si–O, and nothing tested HfO₂, ZrO₂, a low-k film or any III–V compound but AlN. For Si–N bonds, ωB97M-V's barriers are 38 kJ/mol (40%) too low on average against six etch rates of silicon nitride, and they wrongly make it faster than silica in dilute HF. In our own tests, three new searches in place of the one, with an earlier and less thorough way of following them up, moved 102 barriers by 4 kJ/mol (6%) on average, 13 of them by over 10, and by at most 26. Converging and vibrating the structures again in a triple-zeta basis on every atom moved 21 smaller cases' barriers by 1.2 kJ/mol (1.4%) on average, and by at most 4. The forces leave out the grid's response. Adding it, on a finer grid, moved 34 structures' free energies by 0.3 kJ/mol on average (0.4% of a typical barrier), and by at most 3.", "separate_reactants": {"about": "The zero of every level is the cluster alone at 1 mol/L, and the etchant together with its waters at 27.7 mol/L, which is pure water's 55.3 shared among such clusters, each in the continuum.", "cluster": {"centre": "Si2", "centre's_charge": 1.8, "centre's_neighbours": [{"atoms": "Si2–N5", "group": "NH(Si), which leaves", "length_ang": 1.723, "bond_order": 0.75, "charge": -1.21, "hydrogen_bonds_accepted": 0}, {"atoms": "Si2–N1", "group": "NH₂", "length_ang": 1.705, "bond_order": 0.84, "charge": -1.05, "hydrogen_bonds_accepted": 0, "angle_from_the_leaving_atom": 107}, {"atoms": "Si2–N3", "group": "NH₂", "length_ang": 1.713, "bond_order": 0.81, "charge": -1.06, "hydrogen_bonds_accepted": 0, "angle_from_the_leaving_atom": 121}, {"atoms": "Si2–O4", "group": "OH", "length_ang": 1.667, "bond_order": 0.7, "charge": -0.92, "hydrogen_bonds_accepted": 0, "angle_from_the_leaving_atom": 100}], "highest_filled_eV": -9.376, "lowest_empty_eV": 0.776}, "etchant_with_its_waters": {"molecules": "2 H₂O", "highest_filled_eV": -11.431}}, "mechanism": "associative: the centre takes a new group, and the bond breaks afterwards", "lowest_path_found": [{"point": "the reactants' complex", "molecules": "Si₂H₉N₃O + 2 H₂O", "free_energy_at_25_C_kJ_per_mol": {"ωB97M-V": 13.2, "PBE0-D3(BJ)": 5.9, "r²SCAN-D4": 5.0, "LC-ωPBE-D3(BJ)": 13.4, "CCSD(T)": 15.6, "ωB97M-V in C-PCM": 11.5}, "energy_without_thermal_terms_by_ωB97M-V_kJ_per_mol": -36.2, "centre": "Si2", "centre's_charge": 1.79, "centre's_neighbours": [{"atoms": "Si2–N5", "group": "NH(Si), which leaves", "length_ang": 1.72, "bond_order": 0.77, "charge": -1.2, "hydrogen_bonds_accepted": 0}, {"atoms": "Si2–N1", "group": "NH₂", "length_ang": 1.706, "bond_order": 0.84, "charge": -1.05, "hydrogen_bonds_accepted": 0, "angle_from_the_leaving_atom": 108}, {"atoms": "Si2–N3", "group": "NH₂", "length_ang": 1.739, "bond_order": 0.74, "charge": -1.02, "hydrogen_bonds_accepted": 1, "angle_from_the_leaving_atom": 119}, {"atoms": "Si2–O4", "group": "OH", "length_ang": 1.65, "bond_order": 0.74, "charge": -0.94, "hydrogen_bonds_accepted": 0, "angle_from_the_leaving_atom": 102}]}, {"point": "saddle 1", "what": "Between the two ends of its descents, Si2–O7 forms, H13 moves from O8 to O4 and H21 moves from O7 to O8.", "unstable_mode_per_cm": "884i", "that_mode_mostly_changes": ["O4–H13", "O8–H13"], "free_energy_at_25_C_kJ_per_mol": {"ωB97M-V": 74.0, "PBE0-D3(BJ)": 66.8, "r²SCAN-D4": 56.5, "LC-ωPBE-D3(BJ)": 70.8, "CCSD(T)": 82.9, "ωB97M-V in C-PCM": 80.7}, "energy_without_thermal_terms_by_ωB97M-V_kJ_per_mol": 21.4, "centre": "Si2", "centre's_charge": 1.75, "centre's_neighbours": [{"atoms": "Si2–N5", "group": "NH(Si), which leaves", "length_ang": 1.739, "bond_order": 0.73, "charge": -1.2, "hydrogen_bonds_accepted": 0}, {"atoms": "Si2–N1", "group": "NH₃", "length_ang": 1.957, "bond_order": 0.45, "charge": -0.76, "hydrogen_bonds_accepted": 0, "angle_from_the_leaving_atom": 92}, {"atoms": "Si2–N3", "group": "NH₂", "length_ang": 1.728, "bond_order": 0.79, "charge": -1.06, "hydrogen_bonds_accepted": 0, "angle_from_the_leaving_atom": 119}, {"atoms": "Si2–O4", "group": "O", "length_ang": 1.618, "bond_order": 0.87, "charge": -1.07, "hydrogen_bonds_accepted": 1, "angle_from_the_leaving_atom": 119}, {"atoms": "Si2–O7", "group": "OH₂", "length_ang": 2.067, "bond_order": 0.3, "charge": -0.71, "hydrogen_bonds_accepted": 0, "angle_from_the_leaving_atom": 85}], "other_changing_bonds": [{"atoms": "O4–H13", "length_ang": 1.234, "bond_order": 0.41}, {"atoms": "O7–H21", "length_ang": 1.029, "bond_order": 0.65}, {"atoms": "O8–H13", "length_ang": 1.192, "bond_order": 0.45}, {"atoms": "O8–H21", "length_ang": 1.547, "bond_order": 0.19}]}, {"point": "intermediate 1", "what": "an adduct", "molecules": "Si₂H₁₁N₃O₂ + H₂O", "free_energy_at_25_C_kJ_per_mol": {"ωB97M-V": -5.7, "PBE0-D3(BJ)": -8.1, "r²SCAN-D4": -13.1, "LC-ωPBE-D3(BJ)": -7.8, "CCSD(T)": -2.9, "ωB97M-V in C-PCM": 0.0}, "energy_without_thermal_terms_by_ωB97M-V_kJ_per_mol": -66.4, "centre": "Si2", "centre's_charge": 1.78, "centre's_neighbours": [{"atoms": "Si2–N5", "group": "NH(Si), which leaves", "length_ang": 1.743, "bond_order": 0.73, "charge": -1.19, "hydrogen_bonds_accepted": 0}, {"atoms": "Si2–N1", "group": "NH₃", "length_ang": 2.051, "bond_order": 0.38, "charge": -0.77, "hydrogen_bonds_accepted": 0, "angle_from_the_leaving_atom": 88}, {"atoms": "Si2–N3", "group": "NH₂", "length_ang": 1.755, "bond_order": 0.73, "charge": -1.01, "hydrogen_bonds_accepted": 1, "angle_from_the_leaving_atom": 119}, {"atoms": "Si2–O4", "group": "OH", "length_ang": 1.688, "bond_order": 0.69, "charge": -0.93, "hydrogen_bonds_accepted": 0, "angle_from_the_leaving_atom": 118}, {"atoms": "Si2–O8", "group": "OH", "length_ang": 1.743, "bond_order": 0.59, "charge": -0.94, "hydrogen_bonds_accepted": 0, "angle_from_the_leaving_atom": 94}]}, {"point": "saddle 2", "what": "Between the two ends of its descents, H11 moves from O7 to N5.", "unstable_mode_per_cm": "439i", "that_mode_mostly_changes": ["O7–H11", "N5–H11"], "free_energy_at_25_C_kJ_per_mol": {"ωB97M-V": 45.1, "PBE0-D3(BJ)": 36.1, "r²SCAN-D4": 26.5, "LC-ωPBE-D3(BJ)": 39.6, "CCSD(T)": 49.5, "ωB97M-V in C-PCM": 52.9}, "energy_without_thermal_terms_by_ωB97M-V_kJ_per_mol": -11.4, "note": "By ωB97M-V, with the thermal terms, it lies under a neighbouring minimum, and so is no barrier from that side.", "centre": "Si2", "centre's_charge": 1.77, "centre's_neighbours": [{"atoms": "Si2–N5", "group": "NH₂(Si), which leaves", "length_ang": 1.924, "bond_order": 0.49, "charge": -1.01, "hydrogen_bonds_accepted": 0}, {"atoms": "Si2–N1", "group": "NH₃", "length_ang": 2.01, "bond_order": 0.41, "charge": -0.76, "hydrogen_bonds_accepted": 0, "angle_from_the_leaving_atom": 179}, {"atoms": "Si2–N3", "group": "NH₂", "length_ang": 1.716, "bond_order": 0.82, "charge": -1.05, "hydrogen_bonds_accepted": 0, "angle_from_the_leaving_atom": 93}, {"atoms": "Si2–O4", "group": "OH", "length_ang": 1.664, "bond_order": 0.73, "charge": -0.96, "hydrogen_bonds_accepted": 0, "angle_from_the_leaving_atom": 94}, {"atoms": "Si2–O8", "group": "OH", "length_ang": 1.68, "bond_order": 0.67, "charge": -0.91, "hydrogen_bonds_accepted": 0, "angle_from_the_leaving_atom": 88}], "other_changing_bonds": [{"atoms": "N5–H11", "length_ang": 1.174, "bond_order": 0.56}, {"atoms": "O7–H11", "length_ang": 1.379, "bond_order": 0.3}]}, {"point": "intermediate 2", "what": "an adduct", "molecules": "Si₂H₁₂N₃O₂⁺ + OH⁻", "free_energy_at_25_C_kJ_per_mol": {"ωB97M-V": 47.8, "PBE0-D3(BJ)": 40.8, "r²SCAN-D4": 32.3, "LC-ωPBE-D3(BJ)": 42.9, "CCSD(T)": 52.7, "ωB97M-V in C-PCM": 58.8}, "energy_without_thermal_terms_by_ωB97M-V_kJ_per_mol": -13.0, "centre": "Si2", "centre's_charge": 1.77, "centre's_neighbours": [{"atoms": "Si2–N5", "group": "NH₂(Si), which leaves", "length_ang": 1.967, "bond_order": 0.45, "charge": -0.97, "hydrogen_bonds_accepted": 0}, {"atoms": "Si2–N1", "group": "NH₂", "length_ang": 1.715, "bond_order": 0.82, "charge": -1.05, "hydrogen_bonds_accepted": 0, "angle_from_the_leaving_atom": 91}, {"atoms": "Si2–N3", "group": "NH₃", "length_ang": 1.993, "bond_order": 0.42, "charge": -0.76, "hydrogen_bonds_accepted": 0, "angle_from_the_leaving_atom": 179}, {"atoms": "Si2–O4", "group": "OH", "length_ang": 1.651, "bond_order": 0.76, "charge": -0.98, "hydrogen_bonds_accepted": 0, "angle_from_the_leaving_atom": 93}, {"atoms": "Si2–O8", "group": "OH", "length_ang": 1.679, "bond_order": 0.67, "charge": -0.91, "hydrogen_bonds_accepted": 0, "angle_from_the_leaving_atom": 87}]}, {"point": "saddle 3", "what": "Between the two ends of its descents, H18 moves from O4 to O7.", "unstable_mode_per_cm": "561i", "that_mode_mostly_changes": ["O7–H18", "O4–H18"], "free_energy_at_25_C_kJ_per_mol": {"ωB97M-V": 43.5, "PBE0-D3(BJ)": 36.2, "r²SCAN-D4": 26.4, "LC-ωPBE-D3(BJ)": 38.4, "CCSD(T)": 49.9, "ωB97M-V in C-PCM": 54.7}, "energy_without_thermal_terms_by_ωB97M-V_kJ_per_mol": -10.7, "note": "By ωB97M-V, with the thermal terms, it lies under a neighbouring minimum, and so is no barrier from that side.", "centre": "Si2", "centre's_charge": 1.77, "centre's_neighbours": [{"atoms": "Si2–N5", "group": "NH₂(Si), which leaves", "length_ang": 2.004, "bond_order": 0.41, "charge": -0.95, "hydrogen_bonds_accepted": 0}, {"atoms": "Si2–N1", "group": "NH₂", "length_ang": 1.718, "bond_order": 0.81, "charge": -1.05, "hydrogen_bonds_accepted": 0, "angle_from_the_leaving_atom": 90}, {"atoms": "Si2–N3", "group": "NH₃", "length_ang": 1.996, "bond_order": 0.42, "charge": -0.76, "hydrogen_bonds_accepted": 0, "angle_from_the_leaving_atom": 177}, {"atoms": "Si2–O4", "group": "OH", "length_ang": 1.629, "bond_order": 0.82, "charge": -1.04, "hydrogen_bonds_accepted": 0, "angle_from_the_leaving_atom": 93}, {"atoms": "Si2–O8", "group": "OH", "length_ang": 1.683, "bond_order": 0.67, "charge": -0.91, "hydrogen_bonds_accepted": 0, "angle_from_the_leaving_atom": 86}], "other_changing_bonds": [{"atoms": "O4–H18", "length_ang": 1.141, "bond_order": 0.5}, {"atoms": "O7–H18", "length_ang": 1.298, "bond_order": 0.36}]}, {"point": "intermediate 3", "what": "an adduct", "molecules": "Si₂H₁₁N₃O₂ + H₂O", "free_energy_at_25_C_kJ_per_mol": {"ωB97M-V": 33.1, "PBE0-D3(BJ)": 32.8, "r²SCAN-D4": 23.3, "LC-ωPBE-D3(BJ)": 32.8, "CCSD(T)": 37.3, "ωB97M-V in C-PCM": 45.8}, "energy_without_thermal_terms_by_ωB97M-V_kJ_per_mol": -25.6, "centre": "Si2", "centre's_charge": 1.75, "centre's_neighbours": [{"atoms": "Si2–N5", "group": "NH₂(Si), which leaves", "length_ang": 2.055, "bond_order": 0.36, "charge": -0.93, "hydrogen_bonds_accepted": 0}, {"atoms": "Si2–N1", "group": "NH₂", "length_ang": 1.733, "bond_order": 0.78, "charge": -1.06, "hydrogen_bonds_accepted": 0, "angle_from_the_leaving_atom": 88}, {"atoms": "Si2–N3", "group": "NH₃", "length_ang": 2.014, "bond_order": 0.4, "charge": -0.76, "hydrogen_bonds_accepted": 0, "angle_from_the_leaving_atom": 172}, {"atoms": "Si2–O4", "group": "OH", "length_ang": 1.693, "bond_order": 0.65, "charge": -0.92, "hydrogen_bonds_accepted": 0, "angle_from_the_leaving_atom": 84}, {"atoms": "Si2–O8", "group": "O", "length_ang": 1.595, "bond_order": 0.97, "charge": -1.16, "hydrogen_bonds_accepted": 1, "angle_from_the_leaving_atom": 94}]}, {"point": "saddle 4", "what": "Between the two ends of its descents, Si2–N5 breaks.", "unstable_mode_per_cm": "153i", "that_mode_mostly_changes": ["Si2–N5"], "free_energy_at_25_C_kJ_per_mol": {"ωB97M-V": 35.1, "PBE0-D3(BJ)": 35.1, "r²SCAN-D4": 26.3, "LC-ωPBE-D3(BJ)": 36.2, "CCSD(T)": 41.2, "ωB97M-V in C-PCM": 50.6}, "energy_without_thermal_terms_by_ωB97M-V_kJ_per_mol": -20.7, "centre": "Si2", "centre's_charge": 1.77, "centre's_neighbours": [{"atoms": "Si2–N5", "group": "NH₂(Si), which leaves", "length_ang": 2.428, "bond_order": 0.2, "charge": -0.97, "hydrogen_bonds_accepted": 0}, {"atoms": "Si2–N1", "group": "NH₃", "length_ang": 1.931, "bond_order": 0.45, "charge": -0.77, "hydrogen_bonds_accepted": 0, "angle_from_the_leaving_atom": 172}, {"atoms": "Si2–N3", "group": "NH₂", "length_ang": 1.723, "bond_order": 0.8, "charge": -1.05, "hydrogen_bonds_accepted": 0, "angle_from_the_leaving_atom": 84}, {"atoms": "Si2–O4", "group": "OH", "length_ang": 1.674, "bond_order": 0.69, "charge": -0.93, "hydrogen_bonds_accepted": 0, "angle_from_the_leaving_atom": 85}, {"atoms": "Si2–O8", "group": "O", "length_ang": 1.581, "bond_order": 1.0, "charge": -1.14, "hydrogen_bonds_accepted": 1, "angle_from_the_leaving_atom": 88}]}, {"point": "the products' complex", "molecules": "SiH₈N₂O₃ + SiH₅N", "free_energy_at_25_C_kJ_per_mol": {"ωB97M-V": -32.5, "PBE0-D3(BJ)": -30.5, "r²SCAN-D4": -40.6, "LC-ωPBE-D3(BJ)": -30.5, "CCSD(T)": -29.8, "ωB97M-V in C-PCM": -27.8}, "energy_without_thermal_terms_by_ωB97M-V_kJ_per_mol": -91.7, "centre": "Si2", "centre's_charge": 1.81, "centre's_neighbours": [{"atoms": "Si2–N5", "group": "NH₂(Si), which leaves", "length_ang": 3.965, "bond_order": 0, "charge": -1.01, "hydrogen_bonds_accepted": 1}, {"atoms": "Si2–N1", "group": "NH₃", "length_ang": 2.037, "bond_order": 0.37, "charge": -0.77, "hydrogen_bonds_accepted": 0}, {"atoms": "Si2–N3", "group": "NH₂", "length_ang": 1.726, "bond_order": 0.79, "charge": -1.06, "hydrogen_bonds_accepted": 0}, {"atoms": "Si2–O4", "group": "OH", "length_ang": 1.742, "bond_order": 0.6, "charge": -0.96, "hydrogen_bonds_accepted": 0}, {"atoms": "Si2–O7", "group": "OH", "length_ang": 1.692, "bond_order": 0.66, "charge": -0.94, "hydrogen_bonds_accepted": 0}, {"atoms": "Si2–O8", "group": "OH", "length_ang": 1.678, "bond_order": 0.7, "charge": -0.95, "hydrogen_bonds_accepted": 0}]}], "barrier": {"at_25_C_kJ_per_mol": {"ωB97M-V": 74.0, "PBE0-D3(BJ)": 66.8, "r²SCAN-D4": 56.5, "LC-ωPBE-D3(BJ)": 70.8, "CCSD(T)": 82.9, "ωB97M-V in C-PCM": 80.7}, "range_over_the_methods_kJ_per_mol": 26.4, "that_range_as_percent_of_ωB97M-V's_barrier": 36, "by_ωB97M-V_it_runs": "from the separate reactants to saddle 1", "its_parts_by_ωB97M-V_kJ_per_mol": {"energy_in_a_vacuum": 78.1, "the_continuum": -56.7, "zero_point_energy": 9.3, "thermal_enthalpy": -6.9, "minus_T_times_entropy": 50.3}, "the_same_rise_by_the_structures'_B3LYP-D4_kJ_per_mol": 79.1}, "rates": [{"celsius": 25, "barrier_by_ωB97M-V_kJ_per_mol": 74.0, "log10_of_the_rate_per_second_in_pure_water": {"ωB97M-V": -0.2, "PBE0-D3(BJ)": 1.1, "r²SCAN-D4": 2.9, "LC-ωPBE-D3(BJ)": 0.4, "CCSD(T)": -1.7, "ωB97M-V in C-PCM": -1.3}}, {"celsius": 80, "barrier_by_ωB97M-V_kJ_per_mol": 83.2, "log10_of_the_rate_per_second_in_pure_water": {"ωB97M-V": 0.6, "PBE0-D3(BJ)": 1.6, "r²SCAN-D4": 3.1, "LC-ωPBE-D3(BJ)": 1.0, "CCSD(T)": -0.8, "ωB97M-V in C-PCM": -0.4}}, {"celsius": 160, "barrier_by_ωB97M-V_kJ_per_mol": 96.8, "log10_of_the_rate_per_second_in_pure_water": {"ωB97M-V": 1.3, "PBE0-D3(BJ)": 2.2, "r²SCAN-D4": 3.4, "LC-ωPBE-D3(BJ)": 1.7, "CCSD(T)": 0.2, "ωB97M-V in C-PCM": 0.5}}], "net_reaction": {"about": "That bond's reaction with the neutral reagent, between separate molecules in the continuum with no explicit water, each at 1 mol/L but for water, which is pure. Against eight measured equilibria, ωB97M-V's net reactions are 28 kJ/mol (109%) too favourable for the four in which HF replaces a borate's OH, and 6 (47%) off on average for the rest.", "smiles": "N[Si](N)(O)N[SiH3] + O >> N[SiH3] + N[Si](N)(O)O", "free_energy_at_25_C_kJ_per_mol": {"ωB97M-V": -39.7, "PBE0-D3(BJ)": -37.1, "r²SCAN-D4": -42.0, "LC-ωPBE-D3(BJ)": -36.2, "CCSD(T)": -38.1, "ωB97M-V in C-PCM": -42.7}, "energy_without_thermal_terms_by_ωB97M-V_kJ_per_mol": -24.9}, "other_saddles_or_held_points": {"about": "These are the structures' own B3LYP-D4 energies, with no thermal terms, above the reactants' complex. None is on the paths above.", "list": [{"between": ["the products' complex", "an adduct"], "is_a_saddle": true, "energy_kJ_per_mol": 31.4, "changing_bonds_ang": ["Si–N 2.43"]}, {"between": ["the reactants' complex", "a side reaction's product"], "is_a_saddle": true, "energy_kJ_per_mol": 76.0, "changing_bonds_ang": ["N–H 1.22", "Si–O 2.13", "O–H 1.29"]}, {"between": ["the reactants' complex", "an adduct"], "is_a_saddle": true, "energy_kJ_per_mol": 108.5, "changing_bonds_ang": ["Si–O 2.17", "N–H 1.16", "O–H 1.05", "O–H 1.47", "O–H 1.40"]}]}, "starts_in_the_search": 32945, "series": ["Si–NHSiH₃, with NH₂ or OH on the centre, in which what changes is the number of OH groups on the centre", "Si(NH₂)₂(OH)–NHSiH₃ with each etchant"], "structures_ang": {"the separate cluster": ["N -0.468 0.579 2.081", "Si -0.015 0.574 0.437", "N 1.290 1.677 0.331", "O -1.118 1.071 -0.710", "N 0.180 -1.072 -0.034", "Si -0.251 -1.839 -1.521", "H -0.494 1.441 2.620", "H -1.112 -0.114 2.453", "H 1.650 1.953 -0.581", "H 2.042 1.643 1.017", "H -1.260 2.024 -0.802", "H 0.674 -1.667 0.631", "H -1.722 -1.955 -1.709", "H 0.326 -3.207 -1.509", "H 0.279 -1.109 -2.703"], "the reactants' complex": ["N -0.088 -1.716 -1.006", "Si 0.319 -0.511 0.131", "N -1.084 -0.421 1.154", "O 0.604 1.027 -0.394", "N 1.831 -0.923 0.840", "Si 3.188 0.093 1.178", "O -1.523 2.282 -1.554", "O -3.236 0.502 -0.386", "H -1.023 -1.769 -1.404", "H 0.609 -2.085 -1.649", "H -1.060 0.296 1.880", "H -1.385 -1.298 1.582", "H -0.139 1.513 -0.832", "H 1.934 -1.895 1.132", "H 2.817 1.272 2.004", "H 3.840 0.613 -0.053", "H 4.182 -0.718 1.926", "H -1.516 2.185 -2.518", "H -2.230 1.666 -1.235", "H -2.505 0.105 0.169", "H -3.535 -0.216 -0.964"], "saddle 1": ["N 2.146 -1.186 -0.412", "Si 0.434 -0.404 0.123", "N 0.938 -0.308 1.773", "O -0.434 -1.647 -0.442", "N 0.662 0.984 -0.898", "Si -0.400 2.298 -1.239", "O -1.327 0.516 0.694", "O -2.780 -1.468 0.110", "H 2.289 -2.097 0.034", "H 2.967 -0.613 -0.188", "H 1.745 -0.833 2.102", "H 0.267 -0.182 2.524", "H -1.640 -1.658 -0.185", "H 1.534 1.023 -1.425", "H 0.295 3.138 -2.255", "H -0.686 3.176 -0.073", "H -1.705 1.894 -1.825", "H -1.408 0.955 1.554", "H 2.171 -1.358 -1.423", "H -2.987 -2.052 0.854", "H -2.081 -0.177 0.598"], "intermediate 1": ["N -1.204 -0.242 -1.837", "Si -0.528 0.661 -0.124", "N -1.661 -0.362 0.742", "O -1.035 2.070 -0.900", "N 1.054 0.030 -0.499", "Si 2.521 0.443 0.306", "O -0.159 -2.668 1.405", "O 0.006 1.535 1.286", "H -1.101 -1.261 -1.832", "H -2.196 -0.047 -2.002", "H -0.683 -1.853 1.175", "H -2.453 -0.779 0.257", "H -0.912 2.857 -0.350", "H 1.171 -0.598 -1.292", "H 2.540 0.065 1.745", "H 3.611 -0.316 -0.367", "H 2.872 1.886 0.227", "H 0.702 -2.517 0.986", "H 0.136 1.008 2.087", "H -1.978 -0.014 1.646", "H -0.703 0.103 -2.660"], "saddle 2": ["N 0.107 -2.548 -0.825", "Si 0.116 -0.607 -0.300", "N -0.043 -0.217 -1.963", "O 1.584 -0.922 0.419", "N 0.107 1.242 0.231", "Si -1.420 2.009 0.704", "O 1.862 1.121 2.064", "O -1.225 -0.848 0.684", "H 0.186 -3.157 -0.006", "H 0.909 -2.771 -1.422", "H 0.879 1.299 1.114", "H -0.117 0.734 -2.310", "H 1.872 -0.207 1.064", "H 0.565 1.803 -0.496", "H -1.207 3.479 0.656", "H -1.758 1.623 2.088", "H -2.518 1.666 -0.227", "H 2.568 1.756 1.873", "H -1.655 -1.714 0.703", "H -0.082 -0.896 -2.716", "H -0.731 -2.843 -1.336"], "intermediate 2": ["N 0.105 -1.916 -0.570", "Si 0.281 -0.211 -0.602", "N 1.627 -0.414 -2.056", "O -0.577 0.777 -1.609", "N -1.014 -0.002 0.864", "Si -0.416 0.029 2.548", "O -2.215 2.139 -0.198", "O 1.397 0.564 0.385", "H -0.516 -2.412 0.061", "H 0.602 -2.554 -1.185", "H 2.438 -0.991 -1.807", "H 1.990 0.496 -2.356", "H -1.748 -0.713 0.765", "H -1.527 0.919 0.627", "H -1.578 -0.240 3.431", "H 0.118 1.373 2.840", "H 0.596 -1.027 2.750", "H -1.260 1.388 -1.131", "H -1.828 2.995 0.036", "H 2.316 0.642 0.096", "H 1.209 -0.840 -2.890"], "saddle 3": ["N 0.126 -1.906 -0.533", "Si 0.265 -0.195 -0.608", "N 1.629 -0.404 -2.050", "O -0.622 0.762 -1.583", "N -1.028 -0.009 0.912", "Si -0.387 -0.028 2.582", "O -2.187 2.184 -0.374", "O 1.372 0.591 0.387", "H -0.528 -2.398 0.068", "H 0.585 -2.540 -1.180", "H 2.446 -0.970 -1.796", "H 1.981 0.508 -2.356", "H -1.768 -0.712 0.802", "H -1.515 0.900 0.705", "H -1.522 -0.326 3.491", "H 0.154 1.307 2.900", "H 0.628 -1.091 2.714", "H -1.357 1.467 -1.068", "H -1.784 3.055 -0.245", "H 2.297 0.645 0.111", "H 1.216 -0.840 -2.881"], "intermediate 3": ["N -1.754 -0.433 1.090", "Si -0.090 -0.105 0.733", "N 0.366 -0.570 2.639", "O 0.416 1.491 0.983", "N -0.683 0.584 -1.110", "Si 0.518 1.600 -1.970", "O 0.954 -1.795 -2.362", "O 0.948 -1.154 0.128", "H -2.017 -1.001 1.890", "H -2.449 -0.521 0.354", "H 0.165 -1.557 2.823", "H -0.131 -0.026 3.353", "H 0.960 1.674 1.760", "H -1.565 1.100 -1.016", "H 0.282 3.003 -1.576", "H 1.886 1.164 -1.642", "H 0.286 1.453 -3.427", "H 0.947 -1.564 -1.363", "H 0.495 -2.644 -2.429", "H 1.368 -0.450 2.815", "H -0.901 -0.248 -1.670"], "saddle 4": ["N -2.300 -0.381 1.619", "Si -0.735 -0.334 0.489", "N 0.176 -1.336 1.554", "O -1.578 -1.156 -0.700", "N 1.184 -0.604 -0.973", "Si 2.446 0.564 -0.580", "O -0.843 2.295 -2.021", "O -0.563 1.231 0.343", "H -2.640 -1.327 1.826", "H -2.139 0.085 2.518", "H -0.074 -1.374 2.540", "H 1.496 -1.579 -0.938", "H -1.118 -1.345 -1.527", "H -0.715 1.873 -1.107", "H 3.749 0.157 -1.171", "H 2.063 1.877 -1.140", "H 2.610 0.632 0.888", "H 0.828 -0.451 -1.922", "H 1.176 -1.473 1.444", "H 0.051 2.526 -2.312", "H -3.075 0.119 1.171"], "the products' complex": ["N 1.552 -2.413 0.517", "Si 0.818 -0.555 0.914", "N 2.299 0.065 0.281", "O 0.182 0.994 1.394", "N -2.500 0.844 -0.747", "Si -1.804 1.922 -1.923", "O 0.707 -1.151 2.494", "O -0.425 -1.011 -0.118", "H 0.874 -3.131 0.786", "H 2.416 -2.616 1.027", "H 0.178 1.667 0.700", "H 2.995 -0.474 -0.224", "H -2.777 1.262 0.144", "H -1.141 -0.344 -0.257", "H -1.407 1.108 -3.096", "H -2.705 3.012 -2.389", "H -0.608 2.545 -1.303", "H -3.265 0.251 -1.074", "H 0.380 -0.483 3.113", "H 2.483 1.062 0.240", "H 1.747 -2.554 -0.478"]}, "run_times": ["search by a learned potential (OrbMol-v2) plus a model of solvation, 5 runs (11 to 21 atoms): 59 to 1,454 s each on 16 vCPUs (AMD EPYC, Intel Xeon).", "convergence of saddles, with the descents to their ends, by B3LYP-D4 in C-PCM water, in PySCF, 12 runs (21 atoms): 258 to 913 s each on 8 vCPUs (AMD EPYC, Intel Xeon).", "relaxation of the lowest candidates by B3LYP-D4 in C-PCM water, in PySCF, 8 runs (21 atoms): 169 to 309 s each on 8 vCPUs (AMD EPYC, Intel Xeon).", "vibrations by B3LYP-D4 in C-PCM water, in PySCF, 10 runs (15 to 21 atoms): 123 to 410 s each on 16 vCPUs (AMD EPYC, Intel Xeon).", "def2-TZVPD single points in PySCF, in four functionals in SMD water, and in ωB97M-V also in C-PCM and a vacuum, 15 runs (3 to 21 atoms): 18 to 466 s each on 4 vCPUs (AMD EPYC, Intel Xeon).", "relaxation of the lowest candidates by B3LYP-D4 in C-PCM water, in PySCF, 5 runs (3 to 15 atoms): 16 to 186 s each on 4 vCPUs (AMD EPYC).", "search by a learned potential (OrbMol-v2) plus a model of solvation, 3 runs (3 to 7 atoms): 10 to 25 s each on 4 vCPUs (AMD EPYC).", "vibrations by B3LYP-D4 in C-PCM water, in PySCF, 4 runs (3 to 11 atoms): 7 to 155 s each on 4 vCPUs (AMD EPYC)."]}